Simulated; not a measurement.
{"series": "Core levels after adsorption of the compounds MMe3 on bare AlN(10-10)", "what_changes": "the central atom M", "about": "These values are gathered from the members' own records, and the series may have further members that aren't given here. A pair of members is compared in the methods that have both. The methods disagree on it if two put it in opposite orders, each by more than any stated margin, and it's otherwise too close to tell if one is within that margin. Signs are counted likewise. A percentage is null where the mean size is within the margin. Agreement between methods doesn't show that they're right.", "quantities": [{"quantity": "shift of the named atom's line from the free molecule's, in eV", "methods_and_checks": ["Plane-wave PAW DFT in VASP 6.6.1, as the difference of total energies with and without a core hole, corrected on a surface for the hole's periodic images. Each functional takes the same structure, which r²SCAN+rVV10 in our DFT code relaxed, mostly from a learned potential's proposal. Each element's binding energies are tied to one measured line, so the functionals' agreement on their size shows little, and it's their changes between members that test them. The runs have a frozen core, and on our test molecules r²SCAN's 2p shifts of Al, Si, P and S were on average 6 to 7% larger than all-electron PySCF's, by up to 0.6 eV, and some metals' were off by as large a share or more. A small shift whose initial- and final-state parts nearly cancel can be off by a larger one. A member with unlike atoms of an element gives the sort that its note names. Unless the quantity names an element, that atom can be of another element from one member to the next, as the one that binds comes first. Outside metals each face has its own zero, its vacuum level, so a change of binding energy between faces includes that of their potentials, and spectra wouldn't show it as it stands. Members can differ in their site and coverage, and their own records have the known errors."], "members": [{"member": "AlMe3", "note": "2p3/2 of Al in AlMe3, bonded to 3 C, and to N of the surface; counted from free AlMe3's Al bonded to 3 C; its sort is unchecked against measurements", "r²SCAN": -1.53, "HSE06": -1.57, "PBEsol": -1.6}, {"member": "GaMe3", "note": "2p3/2 of Ga in GaMe3, bonded to 3 C, and to N of the surface; counted from free GaMe3's Ga bonded to 3 C; its own record has a doubt; its sort is unchecked against measurements", "r²SCAN": -1.27, "HSE06": -1.27, "PBEsol": -1.31}, {"member": "InMe3", "note": "3d5/2 of In in InMe3, bonded to 3 C, and to 2 N and Al of the surface; counted from free InMe3's In bonded to 3 C; its own record has a doubt; its sort is unchecked against measurements", "r²SCAN": -0.47, "HSE06": -0.47, "PBEsol": -0.6}], "agreement": {"margin": 0.1, "all methods": {"on_each_member's_sign": {"agree": 3, "disagree": 0}, "on_each_pair's_order": {"agree": 3, "disagree": 0}}, "HSE06 against r²SCAN": {"on_each_member's_sign": {"agree": 3, "disagree": 0}, "on_each_pair's_order": {"agree": 3, "disagree": 0}, "mean_difference": -0.0133, "mean_absolute_difference_as_percent_of_the_mean_size": 1.2, "mean_absolute_difference_in_changes_between_members_as_percent_of_their_mean_size": 3.8}, "PBEsol against r²SCAN": {"on_each_member's_sign": {"agree": 3, "disagree": 0}, "on_each_pair's_order": {"agree": 3, "disagree": 0}, "mean_difference": -0.08, "mean_absolute_difference_as_percent_of_the_mean_size": 7.3, "mean_absolute_difference_in_changes_between_members_as_percent_of_their_mean_size": 8.5}}}, {"quantity": "C 1s binding energy from the clean face's vacuum level, in eV", "methods_and_checks": ["Plane-wave PAW DFT in VASP 6.6.1, as the difference of total energies with and without a core hole, corrected on a surface for the hole's periodic images. Each functional takes the same structure, which r²SCAN+rVV10 in our DFT code relaxed, mostly from a learned potential's proposal. Each element's binding energies are tied to one measured line, so the functionals' agreement on their size shows little, and it's their changes between members that test them. The runs have a frozen core, and on our test molecules r²SCAN's 2p shifts of Al, Si, P and S were on average 6 to 7% larger than all-electron PySCF's, by up to 0.6 eV, and some metals' were off by as large a share or more. A small shift whose initial- and final-state parts nearly cancel can be off by a larger one. A member with unlike atoms of an element gives the sort that its note names. Unless the quantity names an element, that atom can be of another element from one member to the next, as the one that binds comes first. Outside metals each face has its own zero, its vacuum level, so a change of binding energy between faces includes that of their potentials, and spectra wouldn't show it as it stands. Members can differ in their site and coverage, and their own records have the known errors."], "members": [{"member": "AlMe3", "note": "1s of C in AlMe3, bonded to 3 H and Al, and to Al of the surface; its sort is unchecked against measurements", "r²SCAN": 288.84, "HSE06": 288.83, "PBEsol": 288.89}, {"member": "GaMe3", "note": "1s of C in GaMe3, bonded to 3 H and Ga, and to Al of the surface; its own record has a doubt; its sort is unchecked against measurements", "r²SCAN": 288.61, "HSE06": 288.62, "PBEsol": 288.7}, {"member": "InMe3", "note": "1s of C in InMe3, bonded to 3 H and In, and to Al of the surface; its own record has a doubt; its sort is unchecked against measurements", "r²SCAN": 288.63, "HSE06": 288.64, "PBEsol": 288.72}], "agreement": {"margin": 0.1, "all methods": {"on_each_member's_sign": {"agree": 3, "disagree": 0}, "on_each_pair's_order": {"agree": 2, "disagree": 0, "too_close_to_tell": 1}}, "HSE06 against r²SCAN": {"on_each_member's_sign": {"agree": 3, "disagree": 0}, "on_each_pair's_order": {"agree": 2, "disagree": 0, "too_close_to_tell": 1}, "mean_difference": 0.00333, "mean_absolute_difference_as_percent_of_the_mean_size": 0.0, "mean_absolute_difference_in_changes_between_members_as_percent_of_their_mean_size": 8.7}, "PBEsol against r²SCAN": {"on_each_member's_sign": {"agree": 3, "disagree": 0}, "on_each_pair's_order": {"agree": 2, "disagree": 0, "too_close_to_tell": 1}, "mean_difference": 0.0767, "mean_absolute_difference_as_percent_of_the_mean_size": 0.0, "mean_absolute_difference_in_changes_between_members_as_percent_of_their_mean_size": 17.4}}}, {"quantity": "shift from the substrate's own line, of a surface atom that the species has changed, in eV", "methods_and_checks": ["Plane-wave PAW DFT in VASP 6.6.1, as the difference of total energies with and without a core hole, corrected on a surface for the hole's periodic images. Each functional takes the same structure, which r²SCAN+rVV10 in our DFT code relaxed, mostly from a learned potential's proposal. Each element's binding energies are tied to one measured line, so the functionals' agreement on their size shows little, and it's their changes between members that test them. The runs have a frozen core, and on our test molecules r²SCAN's 2p shifts of Al, Si, P and S were on average 6 to 7% larger than all-electron PySCF's, by up to 0.6 eV, and some metals' were off by as large a share or more. A small shift whose initial- and final-state parts nearly cancel can be off by a larger one. A member with unlike atoms of an element gives the sort that its note names. Unless the quantity names an element, that atom can be of another element from one member to the next, as the one that binds comes first. Outside metals each face has its own zero, its vacuum level, so a change of binding energy between faces includes that of their potentials, and spectra wouldn't show it as it stands. Members can differ in their site and coverage, and their own records have the known errors."], "members": [{"member": "AlMe3", "note": "2p3/2 of surface Al bonded to 3 N, and to C of the species; its sort is unchecked against measurements", "r²SCAN": 0.56, "HSE06": 0.57, "PBEsol": 0.51}, {"member": "GaMe3", "note": "2p3/2 of surface Al bonded to 3 N, and to C of the species; its own record has a doubt; its sort is unchecked against measurements", "r²SCAN": 0.03, "HSE06": 0.05, "PBEsol": 0.02}, {"member": "InMe3", "note": "2p3/2 of surface Al bonded to 3 N, and to C of the species; its own record has a doubt; its sort is unchecked against measurements", "r²SCAN": -0.09, "HSE06": -0.07, "PBEsol": -0.08}], "agreement": {"margin": 0.1, "all methods": {"on_each_member's_sign": {"agree": 1, "disagree": 0, "too_close_to_tell": 2}, "on_each_pair's_order": {"agree": 2, "disagree": 0, "too_close_to_tell": 1}}, "HSE06 against r²SCAN": {"on_each_member's_sign": {"agree": 1, "disagree": 0, "too_close_to_tell": 2}, "on_each_pair's_order": {"agree": 3, "disagree": 0}, "mean_difference": 0.0167, "mean_absolute_difference_as_percent_of_the_mean_size": 7.4, "mean_absolute_difference_in_changes_between_members_as_percent_of_their_mean_size": 1.5}, "PBEsol against r²SCAN": {"on_each_member's_sign": {"agree": 1, "disagree": 0, "too_close_to_tell": 2}, "on_each_pair's_order": {"agree": 2, "disagree": 0, "too_close_to_tell": 1}, "mean_difference": -0.0167, "mean_absolute_difference_as_percent_of_the_mean_size": 10.3, "mean_absolute_difference_in_changes_between_members_as_percent_of_their_mean_size": 9.2}}}]}